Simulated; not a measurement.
{"material": "amorphous Ta₅₂Ti₂₁Ge₂₀Hf₇ oxide", "nominal_atomic_percent": {"Ge": 6.13, "Hf": 2.15, "O": 69.33, "Ta": 15.95, "Ti": 6.44}, "how_its_cells_were_made": "The learned potential PET-MAD-S 1.6 cooled 6 melts of about 100 atoms (starting temperature 4000 to 4400 K) at 89 to 97 K/ps, with its pressure corrected to DFT's, to 45% of their starting temperature, and then to 300 K in a few ps. VASP, in r²SCAN+rVV10 without spin, then relaxed each glass's atoms and volume at 0 K. Springs kept the hot anions from pairing. So fast a quench leaves more disorder than a real glass has, and the composition may really crystallise or unmix.", "cell": "Number 1 of 5. One cell's values scatter about the glass's.", "atoms_in_the_cell": {"Ge": 6, "Hf": 2, "O": 70, "Ta": 16, "Ti": 7}, "structure": {"method": "A learned potential's quench, last relaxed in r²SCAN+rVV10 by our DFT code.", "cubic_cell_side_angstrom": 11.108, "positions_angstrom": {"Ge": [[6.36, 7.35, 4.16], [2.65, 7.45, 7.99], [2.36, 1.94, 1.03], [4.13, 8.35, 0.82], [0.21, 9.45, 7.91], [6.77, 1.7, 4.89]], "Hf": [[1.07, 10.22, 1.38], [3.47, 5.1, 0.48]], "O": [[7.54, 2.59, 8.4], [4.94, 3.48, 7.83], [8.46, 1.22, 2.03], [6.23, 8.69, 8.57], [9.28, 9.6, 4.2], [1.67, 1.9, 9.53], [0.04, 3.64, 6.19], [9.89, 3.92, 0.07], [0.25, 8.05, 8.94], [4.93, 9.51, 10.9], [1.83, 3.66, 0.86], [5.63, 1.45, 6.16], [4.51, 4.11, 1.89], [2.38, 8.65, 0.87], [9.24, 4.67, 8.6], [3.51, 4.95, 5.89], [10.69, 8.95, 6.37], [7.31, 0.19, 4.15], [4.46, 9.89, 6.82], [6.1, 2.47, 3.48], [6.0, 0.32, 1.39], [8.18, 2.33, 5.69], [10.88, 6.18, 10.59], [10.49, 7.54, 3.67], [7.49, 4.6, 2.19], [8.65, 7.13, 1.28], [1.76, 10.32, 3.33], [7.56, 2.66, 10.95], [11.02, 8.35, 1.15], [2.5, 1.98, 2.85], [8.07, 7.33, 3.89], [7.83, 8.57, 6.57], [0.97, 11.06, 8.01], [3.36, 4.58, 9.69], [4.14, 1.16, 8.41], [9.82, 10.27, 8.6], [4.84, 8.87, 2.34], [10.38, 2.16, 8.64], [6.0, 0.85, 9.97], [0.75, 1.14, 0.69], [2.65, 7.4, 9.71], [3.02, 0.12, 0.95], [2.56, 0.64, 5.89], [3.1, 10.36, 9.33], [9.55, 4.08, 4.04], [8.64, 7.73, 9.09], [0.62, 10.07, 10.48], [1.17, 5.33, 4.46], [1.54, 6.21, 7.37], [2.07, 8.97, 7.28], [4.27, 7.14, 7.35], [2.25, 3.31, 7.39], [5.46, 6.21, 3.25], [5.91, 8.98, 4.67], [3.74, 2.15, 10.92], [6.57, 5.64, 7.98], [4.57, 0.11, 3.81], [10.21, 10.36, 2.08], [9.47, 1.1, 10.58], [10.45, 5.37, 2.1], [7.64, 5.4, 10.61], [10.35, 1.29, 4.24], [7.67, 9.48, 2.27], [6.03, 6.77, 5.81], [4.57, 6.72, 0.54], [7.2, 10.99, 7.8], [9.82, 6.29, 5.72], [7.86, 10.19, 10.58], [1.8, 6.15, 0.77], [6.05, 4.31, 5.17]], "Ta": [[0.16, 0.74, 9.76], [7.66, 0.9, 0.36], [3.23, 2.9, 8.88], [5.72, 8.5, 6.82], [5.26, 5.03, 6.67], [6.18, 1.42, 8.01], [1.63, 4.75, 6.25], [9.32, 8.11, 5.46], [0.92, 7.68, 10.69], [6.03, 10.25, 2.88], [4.25, 0.12, 10.5], [9.04, 3.05, 9.59], [2.81, 0.54, 4.03], [5.89, 4.32, 3.09], [9.41, 8.48, 2.37], [8.05, 9.51, 8.89]], "Ti": [[10.54, 5.65, 4.11], [9.87, 2.8, 5.2], [2.94, 10.73, 7.48], [8.04, 5.98, 8.96], [8.65, 5.34, 1.0], [9.21, 0.21, 3.38], [0.33, 4.87, 0.71]]}}, "density": {"method": "The volume that VASP's r²SCAN+rVV10 gave after the learned potential's quench.", "known_error": "It was 4% from the measured density (root mean square) in 45 oxide glasses and dense films.", "g_per_cm3": 6.23}, "thermal_conductivity": {"method": "Calculated by the harmonic theory of Allen and Feldman, in r²SCAN+rVV10 without spin, by our plane-wave PAW DFT code. That relaxed the cell's atoms again at its volume, to 0.003 eV/Å, and found its force constants by perturbation theory, at 500 eV and Γ. They were interpolated to 4×4×4 wavevectors, with the long-ranged forces of the Born charges. A mode's diffusivity sums its couplings to the others by the heat flux, and we gave that sum's delta function a Gaussian's standard deviation of 1.2 meV, which is four spacings of the lower half of the modes. The modes have Bose–Einstein statistics, and the structure is frozen at every temperature. Anharmonicity, the long free paths of sound waves, any electrons' heat and a film's interfaces are left out.", "known_error": "It usually reads low, and it failed its check on films. For about 55 bulk oxide glasses at room temperature, it gave a median 0.8 of the measured value, and 0.65 to 1.1 for eight in ten. About a quarter of those were measured as diffusivities, which we multiplied by our own heat capacities. For 19 oxide and nitride films the median was 0.8 too, but that range was 0.5 to 1.6, and it predicted the changes between one laboratory's films no better than assuming none. In–Zn and In–Ga–Zn oxides read 0.45 to 0.75, and no oxide of Hf or Zr could be checked. Other temperatures are nearly unchecked, and the cold values can be much lower still, as Si₃N₄'s was at 100 K.", "at_300_k_w_per_m_k": 0.679, "along_x_y_and_z_at_300_k_w_per_m_k": [0.703, 0.679, 0.656], "by_temperature_w_per_m_k": {"100 K": 0.346, "150 K": 0.468, "200 K": 0.559, "250 K": 0.627, "300 K": 0.679, "400 K": 0.749, "500 K": 0.79, "600 K": 0.816}}, "dielectric_response": {"method": "Perturbation theory in r²SCAN+rVV10 by our DFT code, on a shifted 2×2×2 mesh, with the ions' part from the harmonic modes at Γ. One soft mode can dominate that part in a cell.", "known_error": "These weren't themselves checked against measurements. In 356 oxide cells both constants were a median 2% above those of a method in VASP, whose static constant erred by about 25% against measured oxides. That one was 1.6 to 1.8 times too high for five of nine films with much La or Zr, and only 0.4 to 0.6 of the four highest measured constants, those of Nb₂O₅, SrTa₂O₆, LaLuO₃ and a bismuth borate.", "electronic_dielectric_constant": 4.15, "static_dielectric_constant": 16.1, "mean_born_charges_e": {"Ge": 3.95, "Hf": 5.01, "O": -2.36, "Ta": 6.07, "Ti": 4.95}}, "notes_on_the_results": {"remarks": ["One melt gave no relaxation. The relaxation stalled."]}, "run_times": ["r²SCAN+rVV10 relaxation, perturbation theory with a field and Allen–Feldman sums in our DFT code (101 atoms): 608 s on 16 vCPUs (AMD EPYC)."]}